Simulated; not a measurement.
{"series": "Core levels after adsorption of the hydrides of group 15 on dried amorphous SiO₂, with strained, exposed Si and 1.4 free OH per nm²", "what_changes": "the element", "about": "These values are gathered from the members' own records, and the series may have further members that aren't given here. A pair of members is compared in the methods that have both. The methods disagree on it if two put it in opposite orders, each by more than any stated margin, and it's otherwise too close to tell if one is within that margin. Signs are counted likewise. A percentage is null where the mean size is within the margin. Agreement between methods doesn't show that they're right.", "quantities": [{"quantity": "shift of the named atom's line from the free molecule's, in eV", "methods_and_checks": ["Plane-wave PAW DFT in VASP 6.6.1, as the difference of total energies with and without a core hole, corrected on a surface for the hole's periodic images. Each functional takes the same structure, which r²SCAN+rVV10 in our DFT code relaxed, mostly from a learned potential's proposal. Each element's binding energies are tied to one measured line, so the functionals' agreement on their size shows little, and it's their changes between members that test them. The runs have a frozen core, and on our test molecules r²SCAN's 2p shifts of Al, Si, P and S were on average 6 to 7% larger than all-electron PySCF's, by up to 0.6 eV, and some metals' were off by as large a share or more. A small shift whose initial- and final-state parts nearly cancel can be off by a larger one. A member with unlike atoms of an element gives the sort that its note names. Unless the quantity names an element, that atom can be of another element from one member to the next, as the one that binds comes first. Outside metals each face has its own zero, its vacuum level, so a change of binding energy between faces includes that of their potentials, and spectra wouldn't show it as it stands. Members can differ in their site and coverage, and their own records have the known errors."], "members": [{"member": "NH3", "note": "1s of N in NH3, bonded to 3 H, and to Si of the surface; counted from free NH3's N bonded to 3 H; its sort is unchecked against measurements", "r²SCAN": 2.89, "HSE06": 2.94, "PBEsol": 2.78}, {"member": "PH3", "note": "2p3/2 of P in PH3, bonded to 3 H, and to Si of the surface; counted from free PH3's P bonded to 3 H; its sort is unchecked against measurements", "r²SCAN": 1.52, "HSE06": 1.59, "PBEsol": 1.38}], "agreement": {"margin": 0.1, "all methods": {"on_each_member's_sign": {"agree": 2, "disagree": 0}, "on_each_pair's_order": {"agree": 1, "disagree": 0}}, "HSE06 against r²SCAN": {"on_each_member's_sign": {"agree": 2, "disagree": 0}, "on_each_pair's_order": {"agree": 1, "disagree": 0}, "mean_difference": 0.06, "mean_absolute_difference_as_percent_of_the_mean_size": 2.7, "mean_absolute_difference_in_changes_between_members_as_percent_of_their_mean_size": 1.5}, "PBEsol against r²SCAN": {"on_each_member's_sign": {"agree": 2, "disagree": 0}, "on_each_pair's_order": {"agree": 1, "disagree": 0}, "mean_difference": -0.125, "mean_absolute_difference_as_percent_of_the_mean_size": 5.7, "mean_absolute_difference_in_changes_between_members_as_percent_of_their_mean_size": 2.2}}}, {"quantity": "shift from the substrate's own line, of a surface atom that the species has changed, in eV", "methods_and_checks": ["Plane-wave PAW DFT in VASP 6.6.1, as the difference of total energies with and without a core hole, corrected on a surface for the hole's periodic images. Each functional takes the same structure, which r²SCAN+rVV10 in our DFT code relaxed, mostly from a learned potential's proposal. Each element's binding energies are tied to one measured line, so the functionals' agreement on their size shows little, and it's their changes between members that test them. The runs have a frozen core, and on our test molecules r²SCAN's 2p shifts of Al, Si, P and S were on average 6 to 7% larger than all-electron PySCF's, by up to 0.6 eV, and some metals' were off by as large a share or more. A small shift whose initial- and final-state parts nearly cancel can be off by a larger one. A member with unlike atoms of an element gives the sort that its note names. Unless the quantity names an element, that atom can be of another element from one member to the next, as the one that binds comes first. Outside metals each face has its own zero, its vacuum level, so a change of binding energy between faces includes that of their potentials, and spectra wouldn't show it as it stands. Members can differ in their site and coverage, and their own records have the known errors."], "members": [{"member": "NH3", "note": "2p3/2 of surface Si bonded to 4 O, and to N of the species; its sort is unchecked against measurements", "r²SCAN": 0.62, "HSE06": 0.66, "PBEsol": 0.6}, {"member": "PH3", "note": "2p3/2 of surface Si bonded to 4 O, and to P of the species; its sort is unchecked against measurements", "r²SCAN": 0.45, "HSE06": 0.51, "PBEsol": 0.46}], "agreement": {"margin": 0.1, "all methods": {"on_each_member's_sign": {"agree": 2, "disagree": 0}, "on_each_pair's_order": {"agree": 1, "disagree": 0}}, "HSE06 against r²SCAN": {"on_each_member's_sign": {"agree": 2, "disagree": 0}, "on_each_pair's_order": {"agree": 1, "disagree": 0}, "mean_difference": 0.05, "mean_absolute_difference_as_percent_of_the_mean_size": 9.3, "mean_absolute_difference_in_changes_between_members_as_percent_of_their_mean_size": 11.8}, "PBEsol against r²SCAN": {"on_each_member's_sign": {"agree": 2, "disagree": 0}, "on_each_pair's_order": {"agree": 1, "disagree": 0}, "mean_difference": -0.005, "mean_absolute_difference_as_percent_of_the_mean_size": 2.8, "mean_absolute_difference_in_changes_between_members_as_percent_of_their_mean_size": 17.6}}}]}